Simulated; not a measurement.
{"material": "amorphous Si₆₆Al₁₂P₁₂Y₁₀ oxide", "family": "silicate glasses and oxynitrides", "design": {"base": "Si", "second": "Al", "second_percent": 12, "third": "Y", "third_percent": 10, "fourth": "P", "fourth_percent": 12, "nitrogen": 0}, "nominal_atomic_percent": {"Al": 4.07, "O": 66.1, "P": 4.07, "Si": 22.37, "Y": 3.39}, "method": "One cell of this glass, which learned potentials quenched from the melt and DFT then relaxed. One cell's values scatter about the glass's. Springs kept the hot anions from pairing. So fast a quench leaves more disorder than a real glass has, and the composition may really crystallise or unmix. VASP then calculated the cells in r²SCAN+rVV10 at one k-point, without spin. A learned potential proposes how the ions follow a strain or a field, and directions in which it slides are pinned. That can leave one cell's modulus a fifth too high. The moduli are Voigt's averages, an upper bound. Neighbours are counted within 1.32 times the cation's usual distance to its three nearest anions, and their means are over the cations. The mean bond length averages each kind of bond's median. The formation energy is from the elements' crystals and molecules, with no correction. The electrons' responses are plain r²SCAN's. The spectrum is of independent electrons on a finer mesh, with the empty bands raised by HSE06's shift. Tauc's line is fitted where α is 30,000 to 200,000 per cm, and no gap is given where it ends well below the cells' lowest transitions. The index is at 633 nm, from ε∞ in a finite field, with that spectrum's dispersion.", "check_against_measurements": {"summary": "Against measurements on dense films and bulk glasses of oxides and oxynitrides, this method's mean error, and its root-mean-square error in a change, were: density 1% low and 5% (45 cases); Young's modulus 18% low and 21% (29 cases); index 1% high and 3% (34 cases); dielectric constant κ 3% low and 37% (76 cases); Tauc gap 13% low and 23% (31 cases, and 1 with no value). Over amorphous materials of all sorts, they were 1% high and 2% for 50 bond lengths, and 1% high and 13% for 53 coordination numbers. No formation energy or thermal conductivity was compared.", "properties": {"density": {"bar": "met", "least_change_taken_as_resolved": "12%"}, "Young's modulus": {"bar": "missed, with an error in a change of 21% (23% among films), against a bar of 11% and 64% for predicting no change", "least_change_taken_as_resolved": "26%"}, "refractive index": {"bar": "missed, with an error in a change of 4.1% among films, against a bar of 3.5% and 19% for predicting no change", "least_change_taken_as_resolved": "7%"}, "dielectric constant κ": {"bar": "missed, with an error in a change of 37% (45% among films), against a bar of 15% and 90% for predicting no change", "least_change_taken_as_resolved": "57%"}, "Tauc gap": {"bar": "missed, with an error in a change of 23%, against a bar of 9% and 39% for predicting no change", "least_change_taken_as_resolved": "26%"}, "mean bond length": {"bar": "missed, with an error in a change of 2.7% among films, against a bar of 2% and 22% for predicting no change", "least_change_taken_as_resolved": "4%"}, "mean coordination number": {"bar": "missed, with an error in a change of 13% (15% among films), against a bar of 10% and 69% for predicting no change", "least_change_taken_as_resolved": "17%"}}}, "atoms_in_the_cell": {"Al": 4, "O": 69, "P": 5, "Si": 23, "Y": 3}, "density_g_per_cm3": 2.507, "youngs_modulus_gpa": 78.219, "mean_coordination": 4.229, "mean_bond_length_angstrom": 1.713, "formation_energy_ev_per_atom": -2.975, "static_dielectric_constant": 4.819, "refractive_index": 1.516, "tauc_gap_ev": 7.121, "bulk_modulus_gpa": 51.816, "shear_modulus_gpa": 31.327, "electronic_dielectric_constant": 2.27, "hse06_gap_between_levels_at_gamma_ev": 5.675, "failures": [], "structure_from_the_learned_potential": {"cubic_cell_side_angstrom": 11.472, "positions_angstrom": {"Al": [[4.103, 5.077, 1.984], [9.042, 3.341, 0.153], [0.602, 11.016, 3.553], [8.432, 2.138, 2.924]], "O": [[8.324, 5.629, 5.475], [6.856, 9.177, 8.048], [7.795, 3.232, 6.413], [2.185, 6.839, 10.424], [0.954, 3.891, 10.629], [1.168, 8.313, 0.937], [9.717, 8.747, 8.695], [7.688, 8.098, 6.057], [0.892, 8.237, 5.34], [6.349, 0.003, 3.493], [5.554, 4.08, 1.91], [1.768, 10.489, 2.395], [7.588, 11.061, 5.692], [3.192, 1.075, 6.549], [5.868, 4.182, 7.957], [7.377, 2.039, 8.665], [8.101, 11.149, 9.486], [2.949, 4.279, 0.979], [0.814, 9.201, 9.232], [5.204, 2.261, 0.232], [0.115, 3.023, 8.276], [10.458, 9.71, 6.164], [8.402, 3.531, 3.891], [4.213, 0.621, 2.101], [4.512, 6.638, 1.361], [10.54, 5.228, 9.121], [1.768, 10.603, 11.285], [3.746, 3.385, 5.811], [11.428, 1.116, 3.181], [0.649, 3.307, 1.775], [6.332, 6.759, 7.689], [10.988, 9.646, 3.754], [7.987, 9.679, 3.628], [11.055, 7.24, 10.6], [7.682, 7.205, 3.51], [3.302, 8.043, 3.226], [9.979, 7.616, 4.852], [2.4, 10.193, 7.308], [10.209, 9.73, 11.019], [8.472, 6.83, 10.149], [4.581, 1.561, 4.475], [6.057, 4.346, 4.868], [4.102, 10.479, 4.378], [2.682, 1.506, 0.042], [1.607, 5.193, 8.43], [9.766, 4.889, 0.048], [5.15, 8.471, 6.253], [9.876, 0.941, 8.242], [8.103, 8.589, 1.199], [4.643, 11.278, 11.098], [3.768, 5.084, 3.721], [3.644, 9.169, 0.859], [8.698, 0.606, 3.696], [0.809, 5.765, 0.968], [2.513, 7.684, 7.949], [0.108, 1.069, 0.557], [3.478, 9.459, 9.609], [1.602, 11.002, 5.0], [5.818, 8.892, 10.81], [5.507, 1.876, 6.806], [5.769, 8.742, 2.486], [9.658, 2.464, 1.667], [0.641, 0.81, 7.032], [4.121, 5.858, 8.913], [0.863, 0.862, 9.57], [9.269, 2.091, 10.467], [7.299, 3.64, 0.167], [4.376, 5.746, 6.297], [6.949, 2.017, 1.991]], "P": [[7.667, 11.067, 4.197], [10.995, 8.822, 5.057], [6.257, 3.036, 1.088], [4.262, 1.951, 5.91], [6.409, 8.181, 7.013]], "Si": [[4.738, 0.16, 3.562], [10.807, 8.905, 9.845], [2.592, 6.365, 8.924], [4.494, 9.684, 10.854], [9.767, 5.995, 10.355], [2.001, 9.662, 1.095], [11.25, 1.963, 1.852], [5.172, 5.618, 7.726], [4.498, 4.705, 5.052], [4.158, 1.039, 0.532], [6.685, 2.863, 7.506], [7.386, 8.521, 2.568], [2.276, 9.173, 8.588], [7.666, 4.201, 5.109], [1.892, 0.027, 6.46], [1.39, 4.262, 0.706], [4.373, 8.048, 2.061], [1.336, 0.671, 11.095], [8.433, 7.133, 4.93], [0.417, 4.337, 9.15], [8.608, 1.18, 9.349], [11.439, 1.432, 8.351], [0.984, 7.026, 0.028]], "Y": [[3.09, 8.777, 5.168], [7.996, 8.958, 10.56], [8.785, 10.24, 7.441]]}}, "structure_relaxed_by_dft": {"cubic_cell_side_angstrom": 11.471, "positions_angstrom": {"Al": [[4.105, 5.082, 1.977], [9.046, 3.339, 0.149], [0.603, 11.022, 3.555], [8.431, 2.132, 2.915]], "O": [[8.333, 5.627, 5.475], [6.851, 9.166, 8.048], [7.799, 3.227, 6.411], [2.178, 6.833, 10.421], [0.956, 3.891, 10.628], [1.182, 8.312, 0.939], [9.716, 8.755, 8.702], [7.675, 8.097, 6.05], [0.889, 8.25, 5.335], [6.346, 11.459, 3.498], [5.561, 4.099, 1.891], [1.771, 10.501, 2.397], [7.597, 11.06, 5.685], [3.201, 1.078, 6.55], [5.872, 4.174, 7.961], [7.38, 2.024, 8.66], [8.098, 11.137, 9.502], [2.952, 4.272, 0.982], [0.82, 9.196, 9.233], [5.201, 2.266, 0.241], [0.097, 3.02, 8.285], [10.456, 9.71, 6.174], [8.4, 3.523, 3.882], [4.218, 0.621, 2.101], [4.496, 6.647, 1.351], [10.543, 5.236, 9.127], [1.77, 10.6, 11.283], [3.756, 3.382, 5.805], [11.421, 1.119, 3.185], [0.647, 3.298, 1.765], [6.336, 6.753, 7.68], [10.979, 9.661, 3.765], [7.986, 9.674, 3.63], [11.052, 7.248, 10.606], [7.673, 7.202, 3.51], [3.29, 8.058, 3.218], [9.974, 7.632, 4.854], [2.401, 10.198, 7.309], [10.227, 9.745, 11.027], [8.472, 6.839, 10.148], [4.586, 1.555, 4.478], [6.063, 4.347, 4.874], [4.097, 10.474, 4.385], [2.672, 1.508, 0.045], [1.608, 5.187, 8.426], [9.769, 4.889, 0.048], [5.144, 8.461, 6.259], [9.875, 0.924, 8.244], [8.109, 8.589, 1.198], [4.634, 11.286, 11.09], [3.778, 5.089, 3.712], [3.647, 9.18, 0.859], [8.689, 0.598, 3.678], [0.809, 5.763, 0.972], [2.516, 7.681, 7.943], [0.099, 1.061, 0.558], [3.483, 9.45, 9.608], [1.605, 11.012, 4.996], [5.82, 8.9, 10.825], [5.512, 1.874, 6.8], [5.767, 8.745, 2.481], [9.651, 2.462, 1.66], [0.648, 0.814, 7.031], [4.126, 5.857, 8.921], [0.859, 0.856, 9.567], [9.276, 2.089, 10.462], [7.303, 3.618, 0.165], [4.376, 5.743, 6.301], [6.936, 2.026, 2.004]], "P": [[7.666, 11.062, 4.191], [10.992, 8.832, 5.062], [6.255, 3.04, 1.091], [4.267, 1.951, 5.908], [6.405, 8.174, 7.01]], "Si": [[4.734, 0.155, 3.565], [10.812, 8.911, 9.849], [2.593, 6.362, 8.921], [4.493, 9.69, 10.854], [9.769, 6.003, 10.359], [2.004, 9.667, 1.101], [11.241, 1.959, 1.851], [5.173, 5.613, 7.729], [4.5, 4.708, 5.049], [4.151, 1.044, 0.533], [6.689, 2.855, 7.505], [7.384, 8.519, 2.567], [2.28, 9.171, 8.584], [7.674, 4.198, 5.107], [1.9, 0.033, 6.457], [1.392, 4.261, 0.705], [4.367, 8.056, 2.057], [1.328, 0.667, 11.094], [8.432, 7.133, 4.929], [0.417, 4.337, 9.148], [8.609, 1.169, 9.353], [11.436, 1.427, 8.347], [0.983, 7.026, 0.033]], "Y": [[3.089, 8.772, 5.173], [7.991, 8.961, 10.565], [8.773, 10.235, 7.444]]}}, "run_times": ["melt and quench on the learned potential PET-MAD-S 1.6, 6 runs (98 to 104 atoms): 3,585 to 5,702 s each on 4 vCPUs (AMD EPYC, Intel Xeon).", "r²SCAN+rVV10 relaxation in VASP, 6 runs (98 to 104 atoms): 243 to 641 s each on 16 vCPUs (AMD EPYC, Intel Xeon).", "r²SCAN response to a field in VASP, 4 runs (100 to 104 atoms): 834 to 1,416 s each on 16 vCPUs (AMD EPYC, Intel Xeon).", "r²SCAN+rVV10 force constants in VASP, 4 runs (100 to 104 atoms): 416 to 801 s each on 16 vCPUs (AMD EPYC, Intel Xeon).", "r²SCAN+rVV10 elastic constants in VASP, 5 runs (98 to 104 atoms): 675 to 1,684 s each on 16 vCPUs (AMD EPYC, Intel Xeon).", "HSE06 levels in VASP, 4 runs (100 to 104 atoms): 197 to 230 s each on 16 vCPUs (AMD EPYC).", "r²SCAN optical spectrum in VASP, 4 runs (100 to 104 atoms): 463 to 873 s each on 16 vCPUs (AMD EPYC).", "r²SCAN response to a field in VASP (again, by damped steps, as the Born charges had missed their sum rule) (103 atoms): 3,661 s on 16 vCPUs (AMD EPYC).", "r²SCAN+rVV10 elastic constants in VASP, with no result: 1,055 s on 16 vCPUs (AMD EPYC)."]}